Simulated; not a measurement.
{"formula": "Cr0.75Mn0.25Si", "space_group": "P2_13", "property": "random alloy", "of": {"alloy": "Cr1-xMnxSi", "x": 0.25}, "method": {"name": "r²SCAN on a special quasirandom cell of 64 atoms, at 0 K and without the entropy of mixing", "program": "The DFT code, and icet 4.0 for the arrangement", "known_error": "We have no test on such alloys, and in our tests on eight alloys of two metals, the mixing energy missed the measured or fitted one by 17 meV per atom on average, and by 48 in Cu–Au."}, "notes": ["In our tests on metals, r²SCAN made strong magnets' moments 14% too large on average, and gave moments to many that have no magnetic order, which can also shift a mixing energy.", "r²SCAN puts the magnetic metals Cr, Fe and Co too low in energy beside many of their compounds, so one that has been made can seem unstable, most of all where that element is among its competing phases. In our tests, the formation energies of CoSb, Co₂P, Zr₂Co, HfCo₂, FeGe, FeSi and Cr₃Si lay about 0.1 to 0.2 eV per atom above measured ones, but those of Pt's alloys with Cr or Fe (CrPt₃, FePt, FePt₃ and Fe₃Pt) lay about as far below."], "structure": {"cell": {"a": 4.595}, "sites": [[{"Cr": 0.75, "Mn": 0.25}, "4a", 0.1118, 0.1118, 0.1118], ["Si", "4a", 0.4042, 0.4042, 0.4042]], "relaxed_in": "r²SCAN", "starting_structure": "one between the relaxed CrSi and MnSi, both begun in the structure of CrSi, which is a measured one from the Crystallography Open Database"}, "values": {"mixing_energy_meV_per_atom": 2.2, "interaction_parameter_eV_per_shared_site": 0.024, "formation_energy_eV_per_atom": -0.207, "net_spin_moment_μB_per_atom": 0.45, "mean_sizes_of_spin_moments_in_atomic_spheres_μB": {"Cr": 1.51, "Mn": 1.85, "Si": 0.06}, "density_g_per_cm3": 5.53, "volume_Å3_per_atom": 12.13, "volume_above_vegards_law_percent": -0.6}, "ground_state": {"method": "r²SCAN", "program": "dft", "energy_above_hull_meV_per_atom": 64}, "notes_on_the_results": {"notes": ["Among measured and predicted phases the hull is of CrSi2 (I4/mmm), Cr5Si3 (P6_3/mcm) and Mn5Si3 (P6_3/mcm), and lies 62 meV per atom below the end members in this structure, from which the mixing energy is taken.", "The mixing energy takes the end members on the cell's own k-points, and would be 2.2 meV per atom with them on their usual meshes. In our tests on small cells of metals, the k-points left errors of up to 4 meV per atom in the mixing energy.", "The cell's spins were started in the ferrimagnetic order that was found for CrSi, but any on Mn as they lie in MnSi. No other start was tried, so a lower state may exist, and a real alloy's spins may be disordered. The mixing energy is taken from each end member's own lowest state, which for MnSi is ferromagnetic.", "Of its spins, 5 of the 24 on Cr ended against the net moment, and 1 of the 24 on Cr had turned over.", "The structure is the supercell's average, in CrSi's symmetry, and the atoms lie up to 0.10 Å from its sites. A learned potential took the relaxation's first steps, and DFT finished it.", "The formation energy is relative to antiferromagnetic bcc Cr, antiferromagnetic δ-Mn (lower in r²SCAN than its usual form) and diamond Si.", "The CrSi₂ on the hull lies 21 meV per atom below a measured form, which is in space group P6_422 (COD 1532201).", "The Cr₅Si₃ on the hull lies 29 meV per atom below a measured form, which is in space group I4/mcm (COD 1527284)."]}, "run_times": {"this_property": ["r²SCAN single point, 20 runs: from 6 s (8 atoms, 5×5×5 k-mesh, spin-polarised) to 39 s (16 atoms, 216 k-points, spin-polarised, light settings) on 4 vCPUs, summing to 7.3 min.", "r²SCAN single point, 2 runs (spin-polarised): 19 s (16 atoms, 448 k-points) and 21 s (8 atoms, 1,024 k-points) on 16 vCPUs (Intel Xeon).", "r²SCAN single point, 2 runs (16 atoms, 512 k-points, spin-polarised): 4 s each on one H100 GPU.", "r²SCAN relaxation, 4 runs (spin-polarised): from 21 s to 83 s (both of those: 8 atoms, 432 k-points, 6 steps) on 4 vCPUs, summing to 3.6 min.", "r²SCAN relaxation (16 atoms, 196 k-points, spin-polarised, 7 steps): 5 s on one H100 GPU.", "r²SCAN relaxation, 3 runs (spin-polarised): from 34 s (8 atoms, 432 k-points, 7 steps) to 1.8 min (16 atoms, 196 k-points, 7 steps) on 16 vCPUs, summing to 3.0 min.", "r²SCAN single point with band energies (8 atoms, 1,024 k-points, bands at 342 k-points, spin-polarised): 56 s on 4 vCPUs (AMD EPYC 9R45).", "The learned potential PET-OMat, first guess at the structure, which DFT may not use (8 atoms): 8 s on 4 vCPUs (AMD EPYC).", "r²SCAN single point, 5 runs (8 atoms): from 6 s (5×5×5 k-mesh, spin-polarised) to 15 s (1,024 k-points, spin-polarised) on 4 vCPUs (AMD EPYC), summing to 44 s.", "r²SCAN single point, 15 runs (spin-polarised): from 8 s (8 atoms, 432 k-points, light settings) to 7.4 min (64 atoms, 150 k-points) on 16 vCPUs (AMD EPYC), summing to 12 min.", "r²SCAN relaxation, 4 runs (spin-polarised): from 9 s (8 atoms, 432 k-points, 6 steps) to 13 min (64 atoms, 4×4×4 k-mesh, 6 steps) on 16 vCPUs, summing to 14 min.", "r²SCAN single point with band energies (8 atoms, 1,024 k-points, bands at 121 k-points, spin-polarised): 12 s on 16 vCPUs (AMD EPYC).", "The learned potential PET-OMat, relaxations of the shaken end members, with the choice of their supercell (64 atoms): 20 s on 4 vCPUs (AMD EPYC).", "icet and the learned potential PET-OMat, search for a special quasirandom structure, and its relaxation to start DFT from (64 atoms): 26 s on 4 vCPUs (AMD EPYC).", "Together these used 8.9 vCPU-hours and 13 s of an H100.", "Its runs, timed or not, include those on its pure end members."]}}